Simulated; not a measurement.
{"formula": "ZrTe3", "space_group": "Cmcm", "property": "Bader charges", "method": {"name": "r²SCAN+rVV10, with Bader's analysis of the density", "program": "our DFT code", "known_error": "In our tests on over 100 crystals, our DFT code's and VASP's mean charges of an element differed by 0.01 e in the median, and by about 0.3 e at most, in perchlorates, where our DFT code's match a calculation with all the electrons."}, "notes": ["Sites are numbered by element in the order of the structure's list, and are given only where an element's atoms differ by 0.05 e or more.", "A Bader charge is not an oxidation state: in a salt it's usually smaller, and in an alloy it also counts how the atoms share the space.", "Our own script averages the atoms' charges, and gives any maximum of the density on a bond between two like atoms of a non-metal or metalloid to those atoms.", "Electrons between the atoms, as in an electride, count as an atom's unless the density has a maximum there.", "The values leave out spin–orbit coupling."], "structure": {"cell": {"a": 5.906, "b": 20.543, "c": 3.951}, "sites": [["Zr", "4c", 0, 0.168, 0.25], ["Te", "4c", 0, 0.7236, 0.25], ["Te", "8g", 0.2385, 0.9144, 0.25]], "relaxed_in": "r²SCAN+rVV10", "starting_structure": "a calculated one from the Alexandria database"}, "values": {"mean_charges_e": {"Zr": 1.71, "Te": -0.57}, "charges_of_unlike_sites_e": {"Te1": -0.84, "Te2": -0.43}, "mean_basin_volumes_Å3": {"Zr": 15.0, "Te": 35.0}}, "ground_state": {"method": "r²SCAN+rVV10", "program": "our DFT code", "energy_above_hull_meV_per_atom": 5, "magnetic_order": "none"}, "notes_on_the_results": {"notes": ["The remaining notes are on the crystal's structure and ground state.", "The crystal lies 5 meV per atom above another structure of this formula, a measured one (COD 1559502) in space group P2_1/m."]}, "run_times": {"this_property": ["Our DFT code, r²SCAN+rVV10 single point with Bader charges (8 atoms, 400 k-points): 11 s on 16 vCPUs (AMD EPYC)."]}}